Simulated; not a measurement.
{"formula": "CaMnSi2O6", "space_group": "C2/c", "property": "surface energy and band edges", "of": {"face": "(1 1 0)", "termination": "O, with Mn at 0.44 Å beneath it as cut"}, "method": {"name": "r²SCAN+U (U = 1.7 eV on Mn) on a slab, with HSE06 for the band edges that are marked so", "program": "dft", "known_error": "Magnets with a gap are untested, and on ten faces of other crystals ionisation energies were on average 0.8 eV too low in r²SCAN and 0.4 eV off in HSE06, and up to 1.7 and 1.1 too low. No slab in those tests had a U."}, "notes": ["The slab was started in the crystal's magnetic order, and no other was tried at the face.", "The band edges are the crystal's own, and leave out the face's states in the gap.", "The moments are sizes, for each element's outermost atoms, however deep those lie. Each is within a sphere whose radius is about 0.4 of its atom's shortest bond, so a change in that bond at the face changes the value by that alone.", "The cut breaks 11.4 Mn–O (2.17 to 2.22 Å) and 5.7 Ca–O (2.37 Å) bonds per nm², for the two new faces together.", "With a U, the d or f electrons at a face may have several states, and no other was sought.", "The slab is bare and stoichiometric. A learned potential (PET-OMat) chose its cut and starting positions, from which r²SCAN+U relaxed it, with its middle held. A reconstruction may have been missed.", "The remaining notes are on the crystal's structure and ground state.", "In our tests on oxides of divalent Mn or Ni, the gap in r²SCAN with a U was mostly too narrow, by up to 1.8 eV.", "r²SCAN+U can choose the wrong magnetic order, or give one to a crystal that really has none."], "values": {"surface_energy_J_per_m2": 0.86, "ionisation_energy_eV": 5.91, "electron_affinity_eV": 2.22, "ionisation_energy_hse06_eV": 6.57, "electron_affinity_hse06_eV": 1.93, "gap_at_face_eV": 3.24, "empty_surface_states_below_conduction_bottom_eV": 0.45, "tensile_surface_stress_averaged_over_directions_N_per_m": 1.9, "outer_atoms_move_out_from_slab_middle_A": {"O": -0.02}, "moment_within_spheres_of_topmost_atoms_μB": {"Mn": 4.02}, "their_moment_within_spheres_in_the_crystal_μB": {"Mn": 4.22}}, "structure": {"cell": {"a": 9.956, "b": 9.116, "c": 5.279, "beta": 104.95}, "sites": [["Ca", "4e", 0, 0.198, 0.25], ["Mn", "4e", 0, 0.5938, 0.25], ["Si", "8f", 0.2123, 0.0923, 0.7621], ["O", "8f", 0.121, 0.4061, 0.1551], ["O", "8f", 0.1363, 0.2437, 0.67], ["O", "8f", 0.1518, 0.0195, 0.0022]], "relaxed_in": "r²SCAN+U (U = 1.7 eV on Mn)", "starting_structure": "a measured one from the Crystallography Open Database", "slab": {"atoms": 60, "thickness_A": 19.9, "surface_cell": {"a": 5.28, "b": 6.75, "gamma": 79.0}}}, "ground_state": {"method": "r²SCAN+U", "program": "dft", "energy_above_hull_meV_per_atom": 0, "magnetic_order": "antiferromagnetic"}, "run_times": {"this_property": ["The learned potential PET-OMat, first guess at the structure, which DFT may not use (20 atoms): 9 s on 4 vCPUs (AMD EPYC).", "The learned potential PET-OMat, screening and relaxations of candidate slabs, 4 runs: from 98 s (at most 96 atoms, 1 face) to 8.2 min (at most 96 atoms, 13 faces) on 16 vCPUs, summing to 20 min.", "r²SCAN+U relaxation in a fixed cell, 3 runs (spin-polarised, cell with vacuum): from 43 s (60 atoms, 8 k-points, 6 steps) to 2.8 min (60 atoms, 9 k-points, 7 steps) on 16 vCPUs, summing to 4.6 min.", "r²SCAN+U single point, 4 runs (spin-polarised): from 29 s (20 atoms, 54 k-points) to 3.9 min (40 atoms, 12 k-points, cell with vacuum) on 4 vCPUs, summing to 5.8 min.", "r²SCAN+U single point (60 atoms, 12 k-points, spin-polarised, cell with vacuum): 82 s on 16 vCPUs (AMD EPYC).", "r²SCAN+U single point (60 atoms, 9 k-points, spin-polarised, cell with vacuum): 4 s on one H100 GPU.", "r²SCAN+U relaxation in a fixed cell, 3 runs (spin-polarised, cell with vacuum): from 89 s (60 atoms, 12 k-points, 5 steps) to 2.1 min (100 atoms, 8 k-points, 5 steps) on 16 vCPUs, summing to 5.6 min.", "r²SCAN+U single point, 6 runs (spin-polarised, cell with vacuum): from 28 s (60 atoms, 12 k-points) to 2.7 min (100 atoms, 12 k-points) on 16 vCPUs, summing to 5.9 min.", "r²SCAN+U single point with band energies, 3 runs (spin-polarised, cell with vacuum): from 2.0 min (100 atoms, 12 k-points, bands at 22 k-points) to 3.2 min (60 atoms, 12 k-points, bands at 29 k-points) on 16 vCPUs, summing to 8.2 min.", "r²SCAN+U single point with band energies, 2 runs (20 atoms, bands at 1 k-point, spin-polarised): 28 s (24 k-points) and 34 s (36 k-points) on 4 vCPUs (Intel Xeon).", "HSE06 single point (20 atoms, 24 k-points, spin-polarised): 26 s on 16 vCPUs (AMD EPYC).", "HSE06 single point, 3 runs (spin-polarised, cell with vacuum): from 49 s (40 atoms, 6 k-points) to 7.4 min (60 atoms, 6 k-points) on 16 vCPUs, summing to 11 min.", "Together these used 16 vCPU-hours and 4 s of an H100.", "These runs were for 3 cuts of its faces together."]}}